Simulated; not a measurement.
{"title": "Further dissociation, on bare Ru(0001): first WCl₅ dissociates at its bond to Cl; and in this step the fragment gives Cl to the face", "sort": "further dissociation", "process": "Steps of this sort occur in chemical vapour and atomic layer deposition. These molecules and this surface are one of many combinations that were calculated for comparison, and need not be a working process.", "equation": "WCl₄* → WCl₃* + Cl*", "notation": "A star marks what is bound to the surface.", "surface": "bare Ru(0001), carrying the product of WCl₅ → WCl₄* + Cl*. Its W atom is bonded to four Ru of the face's own", "molecules": ["WCl₅, tungsten pentachloride"], "series": [{"series": "on several surfaces: first WCl₅ dissociates at its bond to Cl; and in this step the fragment gives Cl to the face", "what_changes": "the surface", "here": "bare Ru(0001)"}, {"series": "on bare Ru(0001): first MCl₅ dissociates at its bond to Cl; and in this step the fragment gives Cl to the face", "what_changes": "the central atom M", "here": "W"}, {"series": "on bare Ru(0001): WCl₅ loses one Cl after another, the first as it arrives from the gas", "what_changes": "the number of ligands already lost", "here": 1}], "method": {"slab": "The slab was cut from the bulk crystal, with 4 atomic layers. The lowest 2 are held at the bulk's places. The cell has r²SCAN+rVV10's own lattice constants. For this record DFT relaxed all but the 32 held atoms of the slab's 70 (Ru₆₄WCl₅), in a periodic cell of 10.79 by 10.79 Å at 120° (1.01 nm²) that is 22.5 Å high.", "dft": "Plane-wave PAW DFT in our DFT code, with a cutoff of 510 eV (around which the plane waves fade out), a 3×3 mesh of k-points shifted from Γ by 0.5 and 0.5 of a step, Gaussian smearing of 0.2 eV and a dipole correction. Structures were converged on r²SCAN+rVV10's own forces, to 0.03 eV/Å unless a doubt says otherwise, by our optimiser, in which a learned potential only chooses the next point. Each energy is then a single point with a search for lower electronic states, magnetic ones included. The values in rev-vdW-DF2 and RPBE are such single points on r²SCAN+rVV10's structures, and not those methods' own minima or saddles. RPBE has no dispersion term, so can put a state that dispersion binds, as it does a large adsorbed molecule, far too high.", "search": "Paths were searched with the potential PET-MAD (PET-MAD-S 1.6, learned from r²SCAN without spin), with D3(BJ) added. From 12 choices of reacting atoms it relaxed 208 poses with the bonds half made, tried to climb from 27 of them to saddles, and drove the bonds from 20 other starts, and found 33 paths, repeats included. The choices were of these sorts: towards a Ru atom bonded to nine Ru and one W; towards a Ru atom bonded to nine Ru; towards a Ru atom bonded to one Cl, nine Ru and one W. A second learned potential made 151 further searches for saddles. 7 of the lowest paths were then tried in DFT. The record gives one that runs downhill from the gas if there is one, and otherwise the lowest, preferring those without side reactions. Each saddle has a negative curvature in DFT, and was followed down on both sides. A lower path, or another reaction altogether, may exist.", "zero_point_terms": "They are harmonic, from the vibrations of 6 atoms at and around the reacting bonds, with all the others held. Each is for r²SCAN+rVV10's own states, and needn't suit a method whose value is between others.", "warnings": "The optimiser's points go through the program's interface for dynamics, which can warn of a trajectory's energy whenever the search jumps to an unrelated structure. A real change of electronic state at a given structure shows against its single point, and is then listed as a doubt."}, "known_errors": ["This sort of step hasn't been checked against measurements. Where 17 of our saddles' energies from the gas were set against experiments, mostly for small molecules on silicon and metals, r²SCAN+rVV10 was off by 0.38 eV on average (70% of their mean size), and too low in 16. On the same structures the error was 0.30 eV (55%) in rev-vdW-DF2, 0.28 eV (51%) in RPBE.", "In 97 random steps of this kind, searched with one potential, a second search with twice the tries found a path more than 0.1 eV lower, or one with no barrier, in 16, where barriers averaged 0.9 eV. Three slower ones hadn't ended, and neither search can find a mechanism that wasn't among its routes.", "On our structures, mostly of non-metals, VASP's single points repeated 133 of r²SCAN+rVV10's barriers to 0.008 eV on average (1% of their mean size), and 159 reaction energies to 0.012 eV (1%). A finer k-mesh moved such values by under 0.01 eV on average (under 1%), and by 0.17 eV at most.", "Energies are electronic ones, extrapolated to no smearing, with no zero-point, thermal or entropy terms and no spin–orbit coupling. They hold for this slab and coverage, and the slab's size wasn't varied for this case."], "doubts": ["Some of these results are doubtful; see the notes after them."], "reacting_bonds": {"site_and_mechanism": "towards a Ru atom bonded to nine Ru and one W", "bonds_to_break": ["W65–Cl67"], "pairs_that_the_search_drew_together": ["Cl67–Ru60"]}, "outcome": "One saddle was found on the path.", "values": [{"quantity": "barrier", "definition": "The energy of the saddle less that of the surface before the step.", "eV": null, "withheld_because": ["The saddle's single point lies below that of the minimum before it."]}, {"quantity": "reverse barrier", "definition": "The energy of the saddle less that of the path's end.", "eV": {"r²SCAN+rVV10": 0.21, "rev-vdW-DF2": 0.16, "RPBE": 0.11}, "agreement": "The slab's 2 methods with dispersion span 0.05 eV, or 24% of r²SCAN+rVV10's value.", "zero_point_term_to_add_eV": {"r²SCAN+rVV10": -0.01}}, {"quantity": "reaction energy", "definition": "The energy of the path's end less that of the surface before the step. It's negative where the step releases energy. The product is the minimum in which this path ends, and may not be the lowest.", "eV": {"r²SCAN+rVV10": -0.22, "rev-vdW-DF2": -0.18, "RPBE": -0.13}, "agreement": "The slab's 2 methods with dispersion agree on the sign, and span 0.04 eV, or 18% of r²SCAN+rVV10's value. RPBE, without dispersion, has the same sign as r²SCAN+rVV10.", "zero_point_term_to_add_eV": {"r²SCAN+rVV10": 0.0}}, {"quantity": "reaction energy to the lowest product found", "definition": "The same equation's energy, to the lowest product of a separate search over sites and conformers, which a learned potential proposed and DFT relaxed. No path to that product was calculated. This case's series take this value. Its route or site, before it relaxed: towards a Ru atom bonded to nine Ru. In it W65 is bonded to Cl67, Ru60, Cl69, Ru64, Cl70, Ru59 and Ru61; Cl68 is bonded to Ru53, Ru52 and Ru56.", "eV": {"r²SCAN+rVV10": -0.58, "rev-vdW-DF2": -0.52, "RPBE": -0.45}, "agreement": "The slab's 2 methods with dispersion agree on the sign, and span 0.06 eV, or 10% of r²SCAN+rVV10's value. RPBE, without dispersion, has the same sign as r²SCAN+rVV10."}], "rate_constants": {"about": "log₁₀ of rates in s⁻¹ over one saddle at one site, by harmonic transition-state theory. Each takes its method's energies, and r²SCAN+rVV10's quantum vibrations of the atoms that the zero-point terms cover, with those under 50 cm⁻¹ raised to that. The spread is that of the methods with dispersion. It isn't the whole error, since tunnelling, other paths, anharmonic motion and the other atoms' entropy are left out. None is given where a barrier is too low for the theory, or from a molecule that the method binds by under 3kT. They haven't been checked against measurements, and aren't rates of growth or etching.", "tables": [{"of": "Backwards from the path's end over the saddle.", "rates": [{"celsius": 100, "log10_per_second": {"r²SCAN+rVV10": 9.6, "rev-vdW-DF2": 10.2, "RPBE": 10.9}, "spread_in_decades": 0.6}, {"celsius": 200, "log10_per_second": {"r²SCAN+rVV10": 10.2, "rev-vdW-DF2": 10.7, "RPBE": 11.2}, "spread_in_decades": 0.5}, {"celsius": 300, "log10_per_second": {"r²SCAN+rVV10": 10.6, "rev-vdW-DF2": 11.0, "RPBE": 11.4}, "spread_in_decades": 0.4}, {"celsius": 400, "log10_per_second": {"r²SCAN+rVV10": 10.8, "rev-vdW-DF2": 11.2, "RPBE": 11.6}, "spread_in_decades": 0.4}]}]}, "notes": ["In rev-vdW-DF2 the atoms' moments differ much from r²SCAN+rVV10's in the surface before the step.", "In RPBE the atoms' moments differ much from r²SCAN+rVV10's in the surface before the step."], "states": {"about": "All of these are r²SCAN+rVV10's, unless a key names another method. An atom's number is its place in the cell, and a bonded neighbour is any atom within about 1.3 times the sum of the covalent radii, which at a saddle can be a mere contact. Energies count from the surface before the step, with any arriving gas far away. An imaginary wavenumber is from DFT's curvature along a direction that the optimiser's model gave, so its size is a lower limit. Atoms' moments are Hirshfeld's. A d band's centre is taken from 10 eV below the Fermi level to 5 eV above. The dipole is the whole cell's, and is positive where its positive end is on top.", "in_order": [{"state": "the surface before the step", "is": "a minimum", "energy_eV": 0.0, "lengths_Å": {"W65–Cl67": 2.29, "Cl67–Ru60": 3.67}, "bonded_neighbours_Å": {"Ru60": "W65 2.31, 9 Ru at 2.63 to 2.83", "W65": "Cl67 2.29, Cl70 2.40, Cl69 2.43, Cl68 2.45, Ru60 2.31, Ru64 2.79, Ru61 3.01", "Cl67": "W65 2.29"}, "bader_charges_e": {"Ru60": -0.18, "W65": 1.58, "Cl67": -0.53}, "moments_muB": {"cell": 0.05, "Ru60": -0.12, "W65": 0.49, "Cl67": 0.04}, "work_function_eV": 5.16, "d_band_centres_from_the_fermi_level_eV": {"Ru60": -1.89, "W65": -0.69}, "dipole_e_Å": -0.02}, {"state": "the path's start", "is": "a minimum", "energy_eV": -0.01, "lengths_Å": {"W65–Cl67": 2.45, "Cl67–Ru60": 2.41}, "other_bonds_since_the_reactants": "Ru60–W65 and Ru64–Cl68 parted"}, {"state": "the saddle", "is": "a saddle", "energy_eV": -0.01, "lengths_Å": {"W65–Cl67": 2.49, "Cl67–Ru60": 2.41}, "imaginary_wavenumber_per_cm": 17, "bonded_neighbours_Å": {"Ru60": "Cl67 2.41, 9 Ru at 2.59 to 2.83, W65 2.73", "W65": "Cl68 2.29, Cl70 2.39, Cl69 2.44, Cl67 2.49, Ru64 2.30, Ru60 2.73, Ru61 2.96", "Cl67": "Ru60 2.41, W65 2.49"}, "bader_charges_e": {"Ru60": 0.03, "W65": 1.58, "Cl67": -0.52}, "moments_muB": {"cell": 0.02, "Ru60": -0.03, "W65": 0.35, "Cl67": 0.01}, "work_function_eV": 5.2, "dipole_e_Å": -0.04, "other_bonds_since_the_reactants": "Ru64–Cl68 parted"}, {"state": "the path's end", "is": "a minimum", "energy_eV": -0.22, "lengths_Å": {"W65–Cl67": 3.28, "Cl67–Ru60": 2.47}, "bonded_neighbours_Å": {"Ru60": "Cl67 2.47, W65 2.58, 9 Ru at 2.63 to 2.92", "W65": "Ru64 2.24, Ru60 2.58, Ru61 2.94, Ru59 3.22, Cl68 2.32, Cl70 2.37, Cl69 2.42", "Cl67": "Ru56 2.43, Ru60 2.47, Ru57 2.51"}, "bader_charges_e": {"Ru60": -0.02, "W65": 1.47, "Cl67": -0.47}, "work_function_eV": 5.3, "dipole_e_Å": -0.09, "other_bonds_since_the_reactants": "Ru56–Cl67 and Ru57–Cl67 formed, and Ru64–Cl68 parted"}]}, "structures": {"about": "Positions in Å of the reacting groups and the atoms that hold them, with the vacuum along +z. The slab is periodic in its plane, so two bonded atoms may be printed a cell apart. The minima and saddles are r²SCAN+rVV10's.", "the path's start": "Ru56 -0.03 7.83 12.28; Ru57 1.31 10.14 12.30; Ru59 4.06 5.42 12.35; Ru60 2.62 7.78 12.36; Ru61 4.05 10.16 12.39; Ru64 5.45 7.78 12.37; W65 4.46 7.95 14.45; Cl67 2.02 8.07 14.67; Cl68 6.16 7.81 15.97; Cl69 4.15 5.56 14.78; Cl70 4.40 10.32 14.80", "the saddle": "Ru56 -0.03 7.82 12.29; Ru57 1.31 10.13 12.31; Ru59 4.05 5.43 12.35; Ru60 2.63 7.77 12.36; Ru61 4.05 10.17 12.40; Ru64 5.46 7.78 12.38; W65 4.41 8.02 14.41; Cl67 1.93 8.22 14.62; Cl68 6.06 7.81 16.00; Cl69 4.01 5.64 14.78; Cl70 4.40 10.38 14.80", "the path's end": "Ru56 -0.02 7.80 12.29; Ru57 1.32 10.14 12.31; Ru59 4.05 5.43 12.35; Ru60 2.61 7.77 12.44; Ru61 4.05 10.16 12.38; Ru64 5.53 7.76 12.39; W65 4.39 7.96 14.31; Cl67 1.16 8.58 14.27; Cl68 5.70 7.77 16.21; Cl69 3.87 5.65 14.77; Cl70 4.15 10.27 14.80"}, "notes_on_the_results": {"doubts": ["The prepared surface is metastable. In r²SCAN+rVV10 the step before also gave a product 0.17 eV lower, in which a further proton or ligand had moved."]}, "run_times": ["search for the lowest product with the learned potential PET-MAD and D3(BJ), 3 runs (70 atoms): 204 to 507 s each on 16 vCPUs (AMD EPYC, Intel Xeon).", "first guesses at the step's saddles with the learned potential PET-MAD and D3(BJ), 2 runs (70 atoms): 201 to 204 s each on 16 vCPUs (AMD EPYC).", "relaxations with a learned potential, and not DFT, 2 runs (70 atoms): 16 s each on one shared H100.", "checks of the proposed structures with the learned potential PET-MAD and D3(BJ), 3 runs (70 atoms): 24 to 50 s each on 8 vCPUs (AMD EPYC, Intel Xeon).", "r²SCAN+rVV10 relaxation in our DFT code, with the learned potential PET-MAD choosing the steps, 13 runs (64 to 70 atoms): 63 to 977 s each on 16 vCPUs (AMD EPYC, Intel Xeon).", "r²SCAN+rVV10 single point in our DFT code, with a search for lower electronic states, 16 runs (64 to 70 atoms): 352 to 735 s each on 16 vCPUs (AMD EPYC, Intel Xeon).", "r²SCAN+rVV10 relaxation of a molecule in our DFT code, with the learned potential PET-MAD choosing the steps (6 atoms): 114 s on 8 vCPUs (AMD EPYC).", "r²SCAN+rVV10 single point of a molecule in our DFT code, with a search for lower electronic states (6 atoms): 55 s on 8 vCPUs (AMD EPYC).", "search for the step's paths with the learned potential PET-MAD and D3(BJ) (70 atoms): 1,401 s on 16 vCPUs (AMD EPYC).", "searches for saddles and their ends with a learned potential, and not DFT, 3 runs (70 atoms): 12 to 76 s each on one shared H100.", "turning groups about their bonds, with no energies: 2 s on 4 vCPUs (AMD EPYC).", "r²SCAN+rVV10 search for saddles and their ends in our DFT code, with the learned potential PET-MAD choosing the steps (70 atoms): 10,596 s on 16 vCPUs (AMD EPYC).", "rev-vdW-DF2 single point in our DFT code, with a search for lower electronic states, 2 runs (70 atoms): 230 to 379 s each on 16 vCPUs (AMD EPYC).", "RPBE single point in our DFT code, with a search for lower electronic states, 2 runs (70 atoms): 267 to 508 s each on 16 vCPUs (AMD EPYC, AMD EPYC 9755).", "rev-vdW-DF2 single points on 2 structures in our DFT code, with a search for lower electronic states (70 atoms): 529 s on 16 vCPUs (AMD EPYC).", "RPBE single points on 2 structures in our DFT code, with a search for lower electronic states (70 atoms): 558 s on 16 vCPUs (AMD EPYC).", "r²SCAN+rVV10 force constants by finite differences in our DFT code, 3 runs (70 atoms): 1,498 to 2,605 s each on 16 vCPUs (AMD EPYC)."]}